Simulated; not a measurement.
{"formula": "Mg2TeSe", "space_group": "Cm", "property": "point defect", "of": {"defect": "Mg vacancy", "site": ["Mg", "2a", 0.2345, 0, 0.7426]}, "method": {"name": "r²SCAN+rVV10 supercell at one k-point, searched from several starting structures in PBEsol, corrected for its size, and set against HSE06's band edges", "program": "VASP 6.6.1, with our DFT code for the band edges and the permittivity, and pydefect 0.10.1 for the correction", "known_error": "This sort of defect wasn't checked systematically, but donors' levels deeper than 0.1 eV were 0.4 eV from measured ones on average, and anion vacancies' 0.6 eV, and localised holes were up to 0.8 eV too deep; formation energies were 0.5 eV off for Schottky and Frenkel pairs, nearly all in halides, and a like calculation of neutral oxygen vacancies was 0.8 eV off."}, "notes": ["Charges from +4 to −2 were calculated, in a supercell of 48 atoms whose images lie 11.5 Å apart. There, at one mean-value k-point, away from Γ, VASP relaxed 47 defect structures with PBEsol, and then, with r²SCAN+rVV10, the best at each charge that the defect held. A relaxation stops, often at its first step in the second functional, once it is predicted to gain under 4 meV more in the first or 8 meV in the second, and that gain is counted. One that runs out of steps may have up to 50 meV left. The size correction (after Kumagai and Oba) uses a static permittivity of 7.0 to 7.1 by axis. Of three sites it is on the one that is lowest at a charge of −2, by 0.06 and 0.11 eV in PBEsol. Its other charges were started only there, and on another site its levels may differ. Of the four sites that Mg has, only three were calculated.", "The remaining notes are on the crystal's structure and ground state.", "The gap in r²SCAN+rVV10 is typically 20 to 30% too narrow, by our tests.", "With spin–orbit coupling a gap in r²SCAN+rVV10 is usually too narrow, so it needn't be nearer the real one than the gap without."], "caution": "Some of these results are doubtful; see the notes after them.", "values": {"host_band_gap_eV": 3.01, "stable_charges": null, "transition_levels": [{"charges": "0/-1", "above_valence_band_eV": null, "below_conduction_band_eV": null}, {"charges": "-1/-2", "above_valence_band_eV": 1.75, "below_conduction_band_eV": 1.26, "kind": "hole localised at the defect"}], "formation_energy_with_fermi_level_at_valence_band_top_eV": {"+2": 1.58, "0": null, "-1": 3.16, "-2": 4.92}, "formation_energy_with_fermi_level_in_mid_gap_eV": 1.66, "growth_for_these_energies": {"favours_the_defect": "most", "chemical_potentials_from_elements_at_0_K_eV": {"Mg": -1.97}, "in_equilibrium_with": ["the phases into which the crystal would decompose, in its place", "solid MgTe from the Materials Project", "solid MgTe₂ from the Materials Project"]}, "opposite_growth": {"chemical_potentials_from_elements_at_0_K_eV": {"Mg": 0.0}, "in_equilibrium_with": ["the phases into which the crystal would decompose, in its place", "elemental Mg"], "adds_to_formation_energy_eV": 1.97}, "unpaired_electrons": {"-1": 1, "-2": 0}, "capture_of_a_carrier": {"charge_before": -1, "captures": "electron", "zero_phonon_line_eV": 1.26, "relaxation_energy_eV": 0.39, "mean_phonon_energy_meV": 27, "huang_rhys_factor": 14.2, "classical_barrier_to_nonradiative_capture_eV": 0.49, "emission_peak_if_radiative_eV": 0.87, "emission_width_at_300_K_eV": 0.35}}, "structure": {"cell": {"a": 14.476, "b": 4.377, "c": 7.567, "beta": 100.3}, "sites": [["Mg", "2a", 0, 0, 0], ["Mg", "2a", 0.2345, 0, 0.7426], ["Mg", "2a", 0.4795, 0, 0.4596], ["Mg", "2a", 0.7451, 0, 0.2121], ["Te", "2a", 0.4294, 0, 0.7971], ["Te", "2a", 0.6741, 0, 0.5307], ["Se", "2a", 0.1814, 0, 0.0488], ["Se", "2a", 0.9257, 0, 0.2862]], "relaxed_in": "r²SCAN+rVV10", "starting_structure": "a calculated one from the Alexandria database"}, "ground_state": {"method": "r²SCAN+rVV10", "program": "our DFT code", "energy_above_hull_meV_per_atom": 26, "magnetic_order": "none"}, "notes_on_the_results": {"notes": ["Aligned by the mean electrostatic potential, HSE06's valence-band top lies 0.29 eV below r²SCAN+rVV10's, and its conduction-band bottom level with r²SCAN+rVV10's, whose gap is 2.72 eV with the supercell's settings. These values leave out spin–orbit coupling, which narrows the ground state's gap by 0.10 eV. Unless it is said below, a deep level stays put while those edges move, so its depth changes by that edge's shift.", "The level (0/−1) isn't given: a further hole may well be held like the one before it, but this method can't show how deeply. At the level (−1/−2) the hole is localised on a single Te (one with 3 Mg neighbours). Its energy is taken from the orbital that it empties, in the distorted cell with that orbital filled, since r²SCAN would spread it out, and moves with the valence-band top from r²SCAN to HSE06.", "At a charge of −2, its nearest Se (at first 2.57 Å away) moves about 0.05 Å inwards, and its 3 nearest Te (at first 2.77 Å away) move about 0.2 Å inwards. At a charge of +2, one Te atom nearby moves 2.2 Å towards the site, and then has 2 Te at 2.80 Å and 1 Mg at 3.14 Å. At a charge of −1 the defect has the localised hole. 69% of its orbital is on one Te, with 6% on another Te nearby. The first Te's 3 bonds to Mg, of 2.71 Å, lengthen by between 0.09 and 0.11 Å. The Te moves 0.19 Å relative to those neighbours.", "These energies put the crystal 26 meV per atom above its competing phases of other formulas, which is within the functional's error, so it is taken as level with them, which narrows the chemical potentials' range or fixes them.", "At a charge of −1 the defect can capture an electron from the conduction-band bottom, which frees 1.26 eV. The atoms then move, by 3.8 amu^½ Å in mass-weighted distance, and give 0.39 eV to phonons, so the emission peaks at 0.87 eV. Of that relaxation, 0.12 eV is the correction for the cell's size, mostly for the ions' polarisation beyond it. The motion and its forces are only those within the cell. By the forces that set off that motion, the phonons' mean energy is 27 meV, and so the Huang–Rhys factor is 14. That makes the band 0.24 eV wide at half its height in the cold, and 0.35 eV at 300 K. The two states' parabolas cross 0.49 eV up, which is the classical barrier to capture without light. Any error in HSE06's gap passes into these energies. Stiff modes rule the phonons' mean energy, so the Huang–Rhys factor is a lower bound. In our tests in GaN, this method's emission peaks were 0.15 to 0.9 eV too low.", "At a charge of 0 at least one starting structure didn't settle, or rearranged the whole cell, and is left out. At a charge of 0 or above, the vacancy's holes can bond the anions around it in many ways. So further starting structures brought those anions together, or moved one towards the empty site. The most promising new structures, if any, were also relaxed in r²SCAN+rVV10, and count where it finds them clearly lower. A still lower one isn't ruled out.", "These further numbers aren't settled. A state at a charge of 0 isn't counted, since this method can't put a further, loosely held hole on the same footing as the trapped first one. If it is counted, then by r²SCAN+rVV10's own states, at +4, +3, +2, +1, 0, −1 and −2, without the trapped one, (+2/0) lies 0.54 eV above the valence-band top, and (0/−1) lies 0.86 eV above the valence-band top.", "Whether a charge more positive than 0 is stable isn't known, since that turns on an energy that this method can't give.", "These numbers aren't settled, and are only for information. The charges that came out stable are +2, −1 and −2. With the Fermi level at the valence-band top, the formation energy came out at 2.56 eV at a charge of +4, 1.84 eV at +3 and 2.95 eV or less at 0. A bound isn't a run's energy, but that of the next charge with a weakly bound carrier added. Counted from the valence-band top, the runs put the level (+2/−1) at 0.53 eV.", "With the Fermi level less than 0.55 eV below the conduction-band bottom its energy is below zero, so it would form until it had pushed the Fermi level back.", "Only the nearest neighbours are listed, so longer bonds may be left out. HSE06 often makes so wide a gap too narrow, by a few tenths of an eV or, in the widest, by over 2 eV, so levels may lie further from one edge or both than is given, and one just inside the true gap may be missed. The edges' error also passes into the formation energies of charged states, and of those with a shallow or localised carrier.", "Another form of this crystal is 3 meV per atom lower, so this one may be unstable to a distortion that this supercell can't hold."]}, "run_times": {"this_property": ["Our DFT code, r²SCAN single point, 2 runs (8 atoms): 9 s (48 k-points) and 21 s (160 k-points) on 4 vCPUs (AMD EPYC).", "Our DFT code, r²SCAN single point with band energies, 3 runs (8 atoms, 48 k-points): from 12 s (bands at 16 k-points) to 26 s (bands at 97 k-points) on 4 vCPUs (AMD EPYC), summing to 50 s.", "Our DFT code, HSE06 single point with band energies (8 atoms, 48 k-points, bands at 1 k-point): 46 s on 16 vCPUs (AMD EPYC).", "Our DFT code, r²SCAN single point with band energies (8 atoms, 80 k-points, bands at 4 k-points): 24 s on 4 vCPUs (Intel Xeon).", "Our DFT code, r²SCAN DFPT Γ-point phonons, permittivity and Born charges with their ground state (8 atoms, 72 k-points, further k-points of its own for the field's response): 55 s on 16 vCPUs (Intel Xeon).", "pydefect, finite-size charge corrections, 52 runs: 1 to 4 s each on 4 vCPUs, summing to 1.8 min.", "Its runs, timed or not, include those on the perfect crystal, and any on an element, but not those behind its hull of competing phases."]}}